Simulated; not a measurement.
{"formula": "Hf4NS5", "space_group": "C2/m", "property": "plasma frequency and Fermi velocity", "method": {"name": "r²SCAN", "program": "The DFT code and BoltzTraP2 26.3.1", "known_error": "In our tests on 28 metals, its plasma frequencies missed the measured ones by 13% in the median and were mostly too high, most of all in the magnets Fe and FeSn, at 1.7 and 2.6 times the measured."}, "notes": ["BoltzTraP2 interpolated the bands from 6697 irreducible k-points. The sums over the Fermi surface are at 300 K, without spin–orbit coupling. The plasma frequency is Drude's, unscreened. All electrons are taken to have one mean free path λ, which isn't calculated. Correlations that make electrons heavier are left out."], "structure": {"cell": {"a": 15.446, "b": 3.487, "c": 7.037, "beta": 102.9}, "sites": [["Hf", "4i", 0.1503, 0, 0.0786], ["Hf", "4i", 0.4994, 0, 0.2242], ["N", "2a", 0, 0, 0], ["S", "2c", 0, 0, 0.5], ["S", "4i", 0.3299, 0, 0.173], ["S", "4i", 0.3357, 0, 0.6641]], "relaxed_in": "r²SCAN", "starting_structure": "a calculated one from the Alexandria database"}, "values": {"plasma_frequency_eV": 2.58, "rms_fermi_velocity_1e5_m_per_s": 4.57, "resistivity_times_mean_free_path_1e-16_ohm_m2": 35.8, "lowest_plasma_frequency_eV": 1.27, "highest_plasma_frequency_eV": 3.78, "resistivity_times_mean_free_path_along_best_axis_1e-16_ohm_m2": 17.3, "resistivity_times_mean_free_path_along_worst_axis_1e-16_ohm_m2": 133}, "ground_state": {"method": "r²SCAN", "program": "dft", "energy_above_hull_meV_per_atom": 89, "magnetic_order": "none"}, "notes_on_the_results": {"notes": ["The plasma frequency is 3.78 eV along b, 2.03 at 11° from a and 1.27 at 11° from the normal to the ab plane, with a root mean square of 2.58. On their own k-mesh, these sums have 0.23 states per eV and atom at the Fermi level.", "The resistivity times λ is 17.3 × 10⁻¹⁶ Ω m² along b, 54.7 at 9° from a and 133 at 9° from the normal to the ab plane, with a harmonic mean of 35.8."]}, "run_times": {"this_property": ["r²SCAN single point with band energies, 13 runs (10 atoms, 270 k-points): from 13 s (bands at 321 k-points) to 44 s (bands at 1,674 k-points) on 16 vCPUs (AMD EPYC), summing to 6.1 min.", "BoltzTraP2, band interpolation and Boltzmann transport, 4 runs (10 atoms, 3 bands): from 2 s (128 irreducible k-points) to 19 s (2,269 irreducible k-points) on 4 vCPUs (Intel Xeon), summing to 27 s.", "BoltzTraP2, band interpolation and Boltzmann transport (10 atoms, 3 bands, 6,697 irreducible k-points): 1.7 min on 32 vCPUs (AMD EPYC).", "Together these used 2.5 vCPU-hours."]}}